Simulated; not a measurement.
{"step": "CH2CH2I* → C2H4* + I*", "face": "Co(0001)", "about": "Part of a network of reactions for the thermal atomic layer deposition of Co on itself. The slab was cut from the crystal at rev-vdW-DF2's lattice (a = 2.478, c = 4.003 Å), and is 6.0 Å thick, with its lowest 50% of atoms held. It's a magnet in rev-vdW-DF2, with up to 1.7 μB on an atom, and the learned potentials that proposed its structures take no spin. In rev-vdW-DF2's tests of this slab with Cl, CO and an adatom, a finer k-mesh than the energies' moved an energy of adsorption by up to 0.02 eV (1.2%), a wider cell (where the site was the same) by 0.01 eV (0.7%), and more held layers by 0.02 eV (0.9%), where the percentages are of those energies' mean size. r²SCAN+rVV10 makes the clean slab a stronger magnet than rev-vdW-DF2 does (1.80 μB an atom against 1.67), and can stand apart on it: counted from CH₄ and H₂, it puts a C atom 0.67 eV higher, against at most 0.13 on the pure metals without spin.", "method": "Plane-wave PAW DFT in our DFT code. rev-vdW-DF2 made the structures and vibrations, from starts that learned potentials proposed, and r²SCAN+rVV10, optB88-vdW and RPBE are single points on those structures. optB88-vdW is close kin to rev-vdW-DF2, so their agreement shows little, and RPBE has no dispersion, so it binds large fragments too weakly. A star marks what is adsorbed. Each fragment is alone in its cell on a clean face, where a film that grows is crowded and rough. Energies are electronic, with no zero-point energy unless they say so. The slab is Co64, with its lowest 32 atoms held, in a cell of 0.85 nm² by 22.5 Å, with a dipole correction. Its k-mesh is 2×2 shifted for structures and 3×3 shifted for energies, which are extrapolated from a Gaussian smearing of 0.2 eV. Each energy had a search for lower electronic states. rev-vdW-DF2's also tested for a magnet, and the other methods have spin only where it found one. Wavenumbers are with the slab held still, so by the reduced mass the stretch of a bond to one of its atoms is too low, by up to about half where that atom is much the lighter. Reactants and products are each at their lowest found, and apart, from runs that aren't among those timed here. Atoms count as bonded within 1.22 times the sum of their covalent radii plus 0.1 Å, and hollows of different stacking aren't told apart.", "search": "The learned potential PET-MAD began 18 scans and 40 guesses with the bonds half made, and refined the lowest, which it also tried at 24 other places. Another learned potential climbed from 32 copies of the lowest tops. DFT tried 2 of the lowest paths, and a lower one may exist. Moves between sites and conformers are taken to be faster than the step. One calculator jumped between all these structures, which is the likely cause of any warning on its trajectory's energy.", "known_errors": ["Against 15 barriers of small molecules on Ru, Rh, Ir and NiAl, derived from measurements (three are those of functionals that match molecular beams, one of them RPBE), the mean absolute error was 0.41 eV (46% of the mean size) in rev-vdW-DF2, 0.50 (55%) in r²SCAN+rVV10, 0.35 (39%) in optB88-vdW and 0.16 (18%) in RPBE. On average rev-vdW-DF2 put the 7 from the gas 0.56 eV (77%) too low, the 5 splittings on the surface 0.29 eV (31%) too low and the 3 recombinations 0.28 eV (22%) too high. In rev-vdW-DF2, 29 differences between them of over 0.2 eV (0.87 on average) were 58% off, and 86% had the right sign. So rev-vdW-DF2 missed our pass mark (0.2 eV and 25%, with differences under 50% off and 85% right in sign). RPBE met it. Trends between faces are barely tested. No measured case had a halogen, a precursor or a large ligand, or was on Mo or a silicide.", "A random 162 steps were searched again on PET-MAD alone, about three times as hard and from another seed. In rev-vdW-DF2 its top was over 0.1 eV lower (about 14% of a typical barrier) in 24, and that much higher in 11. Only 10 of the lower ones were converged saddles that lead to the products, and those were at most 0.5 eV lower.", "As a test of the program alone, VASP made r²SCAN+rVV10 single points on the same structures for 1099 steps of smaller fragments without spin. Its barriers differed from our DFT code's by a mean 0.004 eV (0.6% of their mean size), and by at most 0.03."], "outcome": "On the lowest proposed path DFT found no saddle, and its start relaxed straight to the products. The top is no stationary point: DFT relaxed it with its reacting coordinates held where PET-MAD's path was highest, and with springs on any other bond within the adsorbate that was about to part. Its distances from the slab were held too, as a first relaxation slid away from that point or was otherwise unsound.", "rates": {"about": "By transition-state theory, at kT/h over the highest in free energy of the top and the two sides, with no tunnelling, diffusion or count of equivalent paths. Where two fragments meet, a constant is per site, and is to be multiplied by both coverages. The adsorbate's atoms vibrate harmonically on a rigid slab, with imaginary modes and those under 50 cm⁻¹ raised to that, which understates the entropy of what is loosely bound.", "°C": [200, 300, 400], "backward": {"rev-vdW-DF2_zero_point_change_to_the_top_eV": 0.01, "rev-vdW-DF2_prefactor_over_the_top_at_300_°C_per_s": "6.5e+11", "log10_rate_constant_per_s": {"rev-vdW-DF2": [-10.4, -6.5, -3.8], "r²SCAN+rVV10": [-11.4, -7.4, -4.6], "optB88-vdW": [-11.3, -7.3, -4.5], "RPBE": [-12.0, -7.8, -5.0], "range": [1.6, 1.3, 1.2], "range_without_RPBE": [1.0, 0.9, 0.8]}}}, "in_rev-vdW-DF2": {"apart": {"C2H4*": "C to 1 Co; C to 3 Co", "I*": "I to 3 Co"}, "along_the_path": {"top": {"eV_against_the_top_on_the_structures_mesh": 0.0, "parting_C4–I7_Å": 2.18, "bonded": "C to 3 Co; H to 1 Co; I to 3 Co"}, "after": {"eV_against_the_top_on_the_structures_mesh": -1.84, "parting_C4–I7_Å": 3.4, "bonded": "C to 3 Co; C to 1 Co; I to 3 Co"}}, "at_the_top": {"bonds_to_the_slab_Å": {"C1–Co(s)": [1.99, 2.05, 2.15], "H3–Co(s)": [1.8], "I7–Co(s)": [2.46, 2.47, 2.73]}, "own_bonds_Å": {"C1–H2": 1.14, "C1–H3": 1.15, "C1–C4": 1.51, "C4–H5": 1.1, "C4–H6": 1.1, "C4–I7": 2.18}, "bader_charge_e": -0.32, "bader_charges_e": {"C1": -0.36, "H2": 0.0, "H3": 0.01, "C4": -0.18, "H5": 0.05, "H6": 0.04, "I7": 0.11}, "work_function_eV": {"clean": 5.21, "with_it": 3.94}, "d_band_centre_of_the_bonded_atoms_when_clean_eV": -1.39, "moment_of_the_cell_μB": {"clean": 106.89, "with_it": 105.64}, "largest_move_of_a_slab_atom_Å": 0.16, "wavenumbers_cm-1": "85i 71 76 126 174 289 404 509 650 767 905 1125 1166 1183 1223 1267 1376 2405 2504 2947 3022", "structure_Å": "C1 0.00 0.00 1.57; H2 1.00 0.48 1.85; H3 0.14 -1.11 1.82; C4 -1.03 0.52 2.53; H5 -1.52 -0.31 3.06; H6 -0.58 1.22 3.25; I7 -2.83 1.68 2.11; Co(s) -1.18 0.74 0.14; Co(s) 0.01 -1.38 0.05; Co(s) 1.27 0.79 0.02; Co(s) -3.74 0.74 0.02; Co(s) -2.45 2.96 0.03"}}, "notes": ["CH2CH2I* has no energy, as it relaxed to C2H4* + I*."], "run_times": ["a search for a fragment's poses with the learned potential PET-MAD (71 atoms): 753 s on 16 vCPUs (Intel Xeon).", "a search for a step's saddles with the learned potential PET-MAD (71 atoms): 832 s on 16 vCPUs (AMD EPYC).", "rev-vdW-DF2 search for a saddle and its ends in our DFT code, with the learned potential PET-MAD choosing the steps, 2 runs (71 atoms): 1,025 to 3,152 s each on 16 vCPUs (AMD EPYC, Intel Xeon).", "rev-vdW-DF2 relaxation of a slab in our DFT code (64 atoms): 82 s on 16 vCPUs (Intel Xeon).", "rev-vdW-DF2 single point on a slab in our DFT code, with a search for lower electronic states, 3 runs (64 to 71 atoms): 138 to 372 s each on 16 vCPUs (Intel Xeon).", "r²SCAN+rVV10 single point on a slab in our DFT code, with a search for lower electronic states, 2 runs (64 to 71 atoms): 241 to 500 s each on 16 vCPUs (AMD EPYC, Intel Xeon).", "optB88-vdW single point on a slab in our DFT code, with a search for lower electronic states, 2 runs (64 to 71 atoms): 199 to 277 s each on 16 vCPUs (AMD EPYC, Intel Xeon).", "RPBE single point on a slab in our DFT code, with a search for lower electronic states, 2 runs (64 to 71 atoms): 124 to 259 s each on 16 vCPUs (AMD EPYC, Intel Xeon).", "searches for saddles and their ends with a learned potential, and not DFT (71 atoms): 21 s on one shared H100.", "rev-vdW-DF2 relaxation of a held top in our DFT code, with the learned potential PET-MAD choosing the steps (71 atoms): 130 s on 16 vCPUs (Intel Xeon).", "rev-vdW-DF2 force constants of an adsorbate by finite differences in our DFT code, 2 runs (71 atoms): 366 to 830 s each on 16 vCPUs (AMD EPYC, Intel Xeon)."]}